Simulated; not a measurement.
{"material": "amorphous Al₅₆Ti₃₈Si₆ oxide", "family": "amorphous high-κ oxides", "design": {"base": "Al", "second": "Ti", "second_percent": 38, "third": "Si", "third_percent": 6, "fourth": null, "fourth_percent": 0, "nitrogen": 0}, "nominal_atomic_percent": {"Al": 20.59, "O": 63.24, "Si": 2.21, "Ti": 13.97}, "method": "One cell of this glass, which learned potentials quenched from the melt and DFT then relaxed. One cell's values scatter about the glass's. Springs kept the hot anions from pairing. So fast a quench leaves more disorder than a real glass has, and the composition may really crystallise or unmix. VASP then calculated the cells in r²SCAN+rVV10 at one k-point, without spin. A cell counts as relaxed if no force is over 0.15 eV/Å. A learned potential proposes how the ions follow a strain or a field, and directions in which it slides are pinned. That can leave one cell's modulus a fifth too high. The moduli are Voigt's averages, an upper bound. Neighbours are counted within 1.32 times the cation's usual distance to its three nearest anions, and their means are over the cations. The mean bond length averages each kind of bond's median. The formation energy is from the elements' crystals and molecules, whose runs had their own cutoff and k-meshes, with no correction. The electrons' responses are plain r²SCAN's. The spectrum is of independent electrons on a finer mesh, with the empty bands raised by HSE06's shift. Tauc's line is fitted where α is 30,000 to 200,000 per cm, and no gap is given where it ends well below the cells' lowest transitions. The index is at 633 nm, from ε∞ in a finite field, with that spectrum's dispersion.", "check_against_measurements": {"summary": "Against measurements on dense films and bulk glasses of oxides and oxynitrides, this method's mean error, and its root-mean-square error in a change, were: density 1% low and 5% (45 cases); Young's modulus 18% low and 21% (29 cases); index 1% high and 3% (34 cases); dielectric constant κ 3% low and 37% (76 cases); Tauc gap 13% low and 23% (31 cases, and 1 with no value). Over amorphous materials of all sorts, they were 1% high and 2% for 50 bond lengths, and 1% high and 13% for 53 coordination numbers. No formation energy or thermal conductivity was compared.", "properties": {"density": {"bar": "met", "least_change_taken_as_resolved": "12%"}, "Young's modulus": {"bar": "missed, with an error in a change of 21% (23% among films), against a bar of 11% and 64% for predicting no change", "least_change_taken_as_resolved": "26%"}, "refractive index": {"bar": "missed, with an error in a change of 4.1% among films, against a bar of 3.5% and 19% for predicting no change", "least_change_taken_as_resolved": "7%"}, "dielectric constant κ": {"bar": "missed, with an error in a change of 37% (45% among films), against a bar of 15% and 90% for predicting no change", "least_change_taken_as_resolved": "57%"}, "Tauc gap": {"bar": "missed, with an error in a change of 23%, against a bar of 9% and 39% for predicting no change", "least_change_taken_as_resolved": "26%"}, "mean bond length": {"bar": "missed, with an error in a change of 2.7% among films, against a bar of 2% and 22% for predicting no change", "least_change_taken_as_resolved": "4%"}, "mean coordination number": {"bar": "missed, with an error in a change of 13% (15% among films), against a bar of 10% and 69% for predicting no change", "least_change_taken_as_resolved": "17%"}}}, "atoms_in_the_cell": {"Al": 20, "O": 62, "Si": 2, "Ti": 14}, "density_g_per_cm3": 3.424, "youngs_modulus_gpa": 125.812, "mean_coordination": 5.028, "mean_bond_length_angstrom": 1.854, "formation_energy_ev_per_atom": -3.222, "static_dielectric_constant": 13.227, "refractive_index": 1.956, "tauc_gap_ev": 4.219, "bulk_modulus_gpa": 105.911, "shear_modulus_gpa": 48.314, "electronic_dielectric_constant": 3.684, "hse06_gap_between_levels_at_gamma_ev": 4.207, "failures": [], "structure_from_the_learned_potential": {"cubic_cell_side_angstrom": 10.301, "positions_angstrom": {"Al": [[9.74, 3.55, 7.566], [9.33, 2.876, 4.707], [4.117, 10.07, 4.074], [8.549, 9.469, 5.217], [1.262, 0.243, 4.164], [9.894, 5.294, 9.799], [3.462, 2.697, 4.942], [4.654, 5.229, 4.243], [8.508, 7.853, 0.609], [8.077, 0.818, 7.325], [9.337, 5.333, 2.51], [3.636, 7.978, 2.623], [0.269, 3.015, 2.087], [2.771, 6.572, 0.459], [6.536, 1.626, 4.681], [10.277, 1.25, 9.525], [0.215, 9.391, 7.093], [8.113, 7.71, 8.053], [6.918, 6.771, 3.764], [0.597, 7.856, 2.555]], "O": [[9.536, 4.243, 5.912], [0.705, 9.607, 2.748], [3.81, 4.993, 1.019], [5.742, 6.515, 9.572], [2.109, 7.45, 1.827], [7.667, 2.79, 4.185], [3.912, 3.7, 3.416], [1.287, 8.103, 7.555], [9.687, 4.379, 1.052], [7.339, 8.732, 9.635], [10.173, 1.641, 0.945], [3.86, 2.271, 8.094], [8.743, 9.307, 7.233], [3.227, 5.046, 8.245], [8.586, 3.957, 8.927], [3.023, 7.552, 9.258], [2.819, 0.21, 7.025], [4.462, 9.338, 8.276], [7.56, 0.26, 1.469], [5.823, 5.604, 2.865], [1.291, 5.971, 10.002], [7.239, 8.308, 4.723], [4.129, 4.315, 5.72], [9.641, 6.921, 1.748], [1.906, 3.309, 1.716], [1.398, 5.952, 6.144], [7.479, 0.506, 5.667], [0.095, 9.855, 5.419], [0.064, 1.643, 3.599], [5.865, 6.231, 5.167], [10.117, 4.074, 3.463], [8.851, 6.788, 9.477], [3.524, 9.821, 2.279], [5.712, 0.589, 3.475], [9.64, 9.251, 0.674], [7.146, 7.717, 1.933], [2.045, 2.7, 6.13], [8.45, 5.943, 3.919], [8.534, 9.788, 3.459], [0.8, 0.178, 8.339], [2.588, 8.948, 4.407], [2.875, 1.139, 4.238], [4.438, 7.46, 1.065], [5.122, 8.426, 3.547], [6.712, 2.356, 10.128], [3.745, 7.342, 6.374], [6.386, 0.74, 8.029], [0.55, 7.159, 4.191], [8.955, 6.911, 6.628], [5.359, 10.017, 0.237], [3.393, 6.442, 3.813], [8.63, 0.914, 9.071], [0.263, 5.087, 8.122], [6.398, 7.802, 7.514], [2.603, 0.159, 9.969], [4.927, 9.724, 5.712], [9.22, 2.039, 6.693], [4.229, 2.317, 1.184], [6.906, 4.734, 0.532], [5.045, 1.984, 5.681], [0.687, 2.638, 8.666], [6.062, 4.108, 8.267]], "Si": [[7.08, 3.811, 9.51], [3.442, 3.568, 1.828]], "Ti": [[4.427, 3.985, 7.514], [5.567, 5.868, 1.048], [5.498, 8.245, 9.453], [4.784, 0.604, 7.105], [5.454, 7.856, 5.969], [2.601, 9.225, 8.557], [9.803, 5.99, 5.413], [9.518, 0.178, 1.968], [2.368, 7.215, 5.123], [6.775, 9.409, 2.886], [3.875, 0.557, 0.881], [7.027, 0.615, 10.027], [2.077, 1.826, 7.642], [1.761, 6.179, 8.068]]}}, "structure_relaxed_by_dft": {"cubic_cell_side_angstrom": 10.308, "positions_angstrom": {"Al": [[9.732, 3.538, 7.578], [9.359, 2.876, 4.705], [4.133, 10.081, 4.051], [8.573, 9.452, 5.196], [1.263, 0.269, 4.132], [9.892, 5.265, 9.811], [3.464, 2.69, 4.931], [4.626, 5.211, 4.276], [8.523, 7.852, 0.579], [8.076, 0.808, 7.304], [9.338, 5.32, 2.521], [3.544, 7.967, 2.735], [0.283, 3.013, 2.084], [2.767, 6.554, 0.536], [6.561, 1.605, 4.64], [10.281, 1.231, 9.531], [0.251, 9.427, 7.055], [8.187, 7.737, 8.038], [6.927, 6.662, 3.913], [0.545, 7.863, 2.6]], "O": [[9.553, 4.226, 5.924], [0.71, 9.616, 2.738], [3.848, 5.002, 1.045], [5.657, 6.655, 9.606], [2.039, 7.402, 1.9], [7.704, 2.766, 4.162], [3.9, 3.698, 3.424], [1.326, 8.122, 7.464], [9.679, 4.366, 1.064], [7.462, 8.783, 9.571], [10.178, 1.633, 0.939], [3.87, 2.301, 8.03], [8.785, 9.319, 7.191], [3.205, 5.085, 8.277], [8.582, 3.966, 8.945], [2.899, 7.591, 9.336], [2.793, 0.239, 7.007], [4.419, 9.336, 8.203], [7.566, 0.239, 1.465], [5.834, 5.593, 2.94], [1.284, 5.933, 10.05], [7.252, 8.272, 4.702], [4.12, 4.284, 5.749], [9.582, 6.936, 1.795], [1.922, 3.297, 1.697], [1.411, 5.924, 6.176], [7.487, 0.475, 5.639], [0.115, 9.885, 5.385], [0.065, 1.647, 3.577], [5.83, 6.205, 5.262], [10.165, 4.084, 3.475], [8.88, 6.782, 9.468], [3.576, 9.804, 2.261], [5.752, 0.537, 3.443], [9.663, 9.249, 0.661], [7.064, 7.697, 1.804], [2.013, 2.701, 6.089], [8.474, 5.899, 3.957], [8.551, 9.708, 3.427], [0.798, 0.136, 8.374], [2.625, 8.914, 4.347], [2.882, 1.127, 4.218], [4.335, 7.414, 1.208], [5.118, 8.388, 3.61], [6.722, 2.403, 10.162], [3.749, 7.361, 6.418], [6.382, 0.734, 8.016], [0.528, 7.192, 4.249], [8.977, 6.905, 6.633], [5.394, 10.019, 0.138], [3.355, 6.421, 3.901], [8.633, 0.936, 9.049], [0.267, 5.067, 8.143], [6.463, 7.88, 7.474], [2.647, 0.201, 9.956], [4.907, 9.743, 5.694], [9.23, 2.024, 6.683], [4.251, 2.298, 1.201], [6.893, 4.858, 0.511], [5.058, 1.955, 5.618], [0.677, 2.614, 8.658], [6.056, 4.161, 8.297]], "Si": [[7.071, 3.871, 9.548], [3.463, 3.577, 1.816]], "Ti": [[4.42, 4.04, 7.547], [5.621, 6.057, 1.138], [5.645, 8.349, 9.26], [4.773, 0.643, 7.086], [5.415, 7.893, 5.952], [2.582, 9.231, 8.581], [9.847, 5.969, 5.444], [9.52, 0.167, 1.955], [2.335, 7.217, 5.197], [6.767, 9.324, 2.888], [3.924, 0.541, 0.871], [7.053, 0.662, 10.042], [2.064, 1.846, 7.611], [1.739, 6.198, 8.142]]}}, "run_times": ["melt and quench on the learned potential PET-MAD-S 1.6 (with VASP's single points, to correct its pressure), 6 runs (98 to 103 atoms): 8,759 to 9,014 s each on 4 vCPUs (AMD EPYC).", "r²SCAN+rVV10 relaxation in VASP, 6 runs (98 to 103 atoms): 699 to 3,968 s each on 16 vCPUs (AMD EPYC, Intel Xeon).", "r²SCAN response to a field in VASP, 4 runs (98 atoms): 672 to 1,204 s each on 16 vCPUs (AMD EPYC, Intel Xeon).", "r²SCAN+rVV10 force constants in VASP, 4 runs (98 atoms): 483 to 634 s each on 16 vCPUs (AMD EPYC, Intel Xeon).", "r²SCAN+rVV10 elastic constants in VASP, 6 runs (98 to 103 atoms): 1,210 to 3,445 s each on 16 vCPUs (AMD EPYC).", "HSE06 levels in VASP, 4 runs (98 atoms): 116 to 221 s each on 16 vCPUs (AMD EPYC, Intel Xeon).", "r²SCAN optical spectrum in VASP, 4 runs (98 atoms): 561 to 776 s each on 16 vCPUs (AMD EPYC, Intel Xeon)."]}